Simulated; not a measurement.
{"reaction": "GeH3(OtBu) → GeH3(OH) + Me2C=CH2", "what": "Loss of an alkene from OtBu in (tert-butoxy)germane, in the gas", "ligands": {"OtBu": "tert-butoxo", "OH": "hydroxo"}, "about": "Each species is calculated as one uncharged molecule in vacuum, in its lowest form found, whatever its form in a real solid, liquid or vapour. Molecules are chosen to fill series, and some have never been made.", "series": ["Loss of an alkene from OtBu in MH3(OtBu), in the gas", "Loss of an alkene from X in GeH3X, in the gas", "Loss of an alkene from OtBu in Ge(OtBu)Z3, in the gas"], "method": {"program": "The DFT code, in Gaussian basis sets, with all electrons and scalar relativity (X2C).", "structures": "Shapes, conformers and spins were searched with the learned potential OrbMol-v2. The lowest few of each spin were then relaxed in PBE0-D3(BJ), which also gave the harmonic vibrations. That used x2c-TZVPPall on C and H, and the energies' basis on other atoms.", "energies": "Single points on those structures, each with a search for lower electronic states, in x2c-TZVPPall (quadruple zeta from K on) with added diffuse functions, and with no counterpoise correction. Open shells are unrestricted, and so is a singlet where that lowers it. Each species has the spin that is lowest in ωB97M-V, which is the main method. ωB97M(2) is a double hybrid.", "CCSD(T)": "On restricted Hartree–Fock orbitals, in x2c-TZVPPall, plus MP2's change on going to x2c-QZVPPall with added diffuse functions. Hf to Hg instead have cc-pwCVTZ-PP and cc-pwCVQZ-PP, with core potentials. The valence is correlated, with any shells just under it, and the rest is frozen. It isn't extrapolated to a complete basis.", "thermal_terms": "An ideal gas at 1 bar, of rigid rotors with PBE0-D3(BJ)'s unscaled harmonic vibrations. The entropy of modes under about 100 cm⁻¹ is damped by Grimme's formula. Only one conformer counts, so entropies and free energies of floppy molecules are rough. All the methods share these terms, and the spin–orbit shift.", "charges_and_bond_orders": "Intrinsic charges and spin populations come from the DFT code's own form of intrinsic atomic orbitals, and bond orders are Wiberg–Mayer indices in similar orbitals.", "spin_orbit_coupling": "Only degenerate radicals' first-order lowering is counted, from their PBE0 orbitals, or for a free atom from the DFT code's built-in PBE atom."}, "check_against_measurements": "This kind of step is unchecked, as the check had no such case. On 16 measured enthalpies of reductive elimination (of H2, CH4, SiH4 or a halogen, mostly from groups 13 and 14), ωB97M-V is off by a mean of 11 kJ/mol (3.7%), and passes the marks that were set beforehand.", "check_of_the_search": "Of 139 random reactions that were searched again, with 2.5 times the effort and other random starts, 0 of 263 species and 2 of 32 saddles came out over 4 kJ/mol lower. The largest fall in a barrier was 41 kJ/mol (13%). The reaction enthalpies moved by a mean of 0.1 kJ/mol (0.04%). That leaves out 1 whose repeat hadn't ended.", "products_less_reactants": {"enthalpy_at_298_K_kJ_per_mol": {"ωB97M-V": 59.9, "PBE0-D3(BJ)": 63.2, "r²SCAN-D4": 60.9, "ωB97M(2)": 62.0, "CCSD(T)": 58.5}, "agreement": "The 5 values agree on its sign. They span 5 kJ/mol, or 8% of ωB97M-V's.", "its_parts_kJ_per_mol": {"ωB97M-V electronic energy": 68.8, "spin–orbit shift": 0.0, "PBE0-D3(BJ) zero-point energy": -12.3, "heating to 298 K": 3.4}, "PBE0-D3(BJ)_entropy_at_298_K_J_per_mol_K": 175, "ωB97M-V_Gibbs_energy_at_1_bar_kJ_per_mol": {"298 K": 8, "500 K": -28, "700 K": -64}, "D3(BJ)_dispersion's_part_of_PBE0's_value_kJ_per_mol": 12.9}, "barrier": {"path": "One step, in the reactant's spin, in which a hydrogen moves from the alkyl group's second carbon to the ligand's donor atom, whose bond to that group breaks. No other mechanism was searched, and one may be faster.", "search": "It's the lowest found in 16 tries with the learned potential OrbMol-v2, refined in PBE0-D3(BJ). Only the potential's own saddle, which lies close by, was followed downhill to both sides.", "check_against_measurements": "This kind of step is unchecked, as the check had no such case. A check on 9 measured activation energies (of β-hydride elimination from alkyls of B, Al and Ga, and of the decay of SiH4, Si2H6 and GeH4) missed its marks, as only 5 gave a saddle in PBE0. With ωB97M-V added for such saddles, 9 of the same cases give one, and ωB97M-V is off by a mean of 10 kJ/mol (6.3%), and most on Si2H6, whose saddle lies under its products. Its changes between like molecules are 83% off, and too few are clear for a verdict.", "from_the_separate_reactants_to_the_saddle_without_tunnelling": {"enthalpy_at_298_K_kJ_per_mol": {"ωB97M-V": 242.1, "PBE0-D3(BJ)": 231.9, "r²SCAN-D4": 215.8, "ωB97M(2)": 242.7, "CCSD(T)": 247.9}, "agreement": "The 5 values agree on its sign. They span 32 kJ/mol, or 13% of ωB97M-V's.", "its_parts_kJ_per_mol": {"ωB97M-V electronic energy": 261.8, "spin–orbit shift": 0.0, "PBE0-D3(BJ) zero-point energy": -21.4, "heating to 298 K": 1.7}, "PBE0-D3(BJ)_entropy_at_298_K_J_per_mol_K": 17, "ωB97M-V_Gibbs_energy_at_1_bar_kJ_per_mol": {"298 K": 237, "500 K": 235, "700 K": 233}, "D3(BJ)_dispersion's_part_of_PBE0's_value_kJ_per_mol": 1.0}, "saddle_in_PBE0-D3(BJ)": {"imaginary_wavenumber_cm⁻¹": 1556, "breaking": [{"bond": "C–H", "length_Å": 1.291, "order": 0.48}, {"bond": "O–C", "length_Å": 2.076, "order": 0.33}], "forming": [{"bond": "O–H", "length_Å": 1.345, "order": 0.31}], "moving_hydrogen's_intrinsic_charge_e": 0.33, "centre's_intrinsic_charge_e": 0.72, "atoms_Å": "Ge 0.000 0.000 0.000; H 0.854 -0.985 -0.815; H -1.096 0.577 -0.917; H -0.662 -0.754 1.163; C 1.214 3.104 -1.521; C 1.527 3.232 -0.076; C 2.821 2.925 0.401; C 0.586 4.015 0.765; O 0.972 1.342 0.579; H 1.420 4.072 -1.994; H 0.164 2.866 -1.690; H 1.843 2.356 -2.000; H 2.230 1.807 0.665; H 3.140 3.386 1.329; H 3.596 2.739 -0.334; H 0.758 3.829 1.823; H -0.452 3.798 0.521; H 0.770 5.078 0.569"}}, "rates": {"method": "Transition-state theory for this one path, with no tunnelling or recrossing. It's capped where the step or its reverse would outrun the collisions of hard spheres 5 Å across. It's the forward rate alone, in the high-pressure limit, so a small molecule at a reactor's pressure can be far slower, and a surface far faster. The rates aren't checked against measurements, and an error of 10 kJ/mol changes one 8-fold at 300 °C. The methods share their entropies, whose error can be tenfold too, and isn't in the spread.", "200 °C": {"log10_of_the_rate_per_s": {"ωB97M-V": -13.0, "PBE0-D3(BJ)": -11.8, "r²SCAN-D4": -10.1, "ωB97M(2)": -13.0, "CCSD(T)": -13.6}, "spread_across_methods_in_powers_of_ten": 3.6, "in_ωB97M-V": {"set_by": "the saddle", "ΔH_kJ_per_mol": 243, "log10_of_the_prefactor_of_exp(−ΔH/RT)_per_s": 13.8}}, "300 °C": {"log10_of_the_rate_per_s": {"ωB97M-V": -8.3, "PBE0-D3(BJ)": -7.3, "r²SCAN-D4": -5.9, "ωB97M(2)": -8.3, "CCSD(T)": -8.8}, "spread_across_methods_in_powers_of_ten": 2.9, "in_ωB97M-V": {"set_by": "the saddle", "ΔH_kJ_per_mol": 243, "log10_of_the_prefactor_of_exp(−ΔH/RT)_per_s": 13.9}}, "400 °C": {"log10_of_the_rate_per_s": {"ωB97M-V": -5.0, "PBE0-D3(BJ)": -4.2, "r²SCAN-D4": -2.9, "ωB97M(2)": -5.0, "CCSD(T)": -5.4}, "spread_across_methods_in_powers_of_ten": 2.5, "in_ωB97M-V": {"set_by": "the saddle", "ΔH_kJ_per_mol": 243, "log10_of_the_prefactor_of_exp(−ΔH/RT)_per_s": 13.9}}}, "species": [{"species": "GeH3(OtBu)", "name": "(tert-butoxy)germane", "formula": "C4H12GeO", "spin": "singlet", "starts_relaxed": {"by the learned potential": 24, "by DFT, until clearly higher": 3}, "in_PBE0-D3(BJ)": {"bonds_to_the_centre": [{"ligand": "H", "count": 2, "distances_Å": {"Ge–H": 1.533}, "bond_order": 0.92, "relaxed_force_constant_N_per_m": 262, "ligand's_intrinsic_charge_e": -0.12}, {"ligand": "H", "count": 1, "distances_Å": {"Ge–H": 1.523}, "bond_order": 0.96, "relaxed_force_constant_N_per_m": 276, "ligand's_intrinsic_charge_e": -0.08}, {"ligand": "OtBu", "count": 1, "distances_Å": {"Ge–O": 1.775}, "bond_order": 0.8, "relaxed_force_constant_N_per_m": 375, "ligand's_intrinsic_charge_e": -0.42}], "angles_degrees": {"H–Ge–H": [110, 111], "H–Ge–O": [103, 110, 111]}, "centre's_charge_e": {"intrinsic": 0.73, "Bader": 1.68}, "dipole_moment_D": 1.14, "highest_filled_level_eV": -7.57, "orbital_gap_eV": 7.33, "zero_point_energy_kJ_per_mol": 391.7, "entropy_at_298_K_J_per_mol_K": 387, "strongest_harmonic_infrared_bands_[cm⁻¹,km/mol]": [[854, 207], [1003, 88], [1227, 121], [2132, 211], [2182, 109]], "atoms_Å": "Ge 0.000 0.000 0.000; H 1.185 -0.448 0.862; H -0.026 1.529 -0.084; H 0.055 -0.627 -1.387; C -1.552 0.826 2.631; C -1.880 -0.541 2.045; C -1.142 -1.638 2.801; C -3.379 -0.784 2.092; O -1.533 -0.600 0.661; H -1.891 0.891 3.666; H -2.041 1.615 2.058; H -0.474 1.012 2.629; H -1.438 -1.653 3.852; H -0.062 -1.485 2.758; H -1.370 -2.610 2.362; H -3.905 -0.004 1.540; H -3.615 -1.746 1.635; H -3.741 -0.789 3.122"}}, {"species": "GeH3(OH)", "name": "hydroxygermane", "formula": "H4GeO", "spin": "singlet", "starts_relaxed": {"by the learned potential": 24, "by DFT, until clearly higher": 3}, "in_PBE0-D3(BJ)": {"bonds_to_the_centre": [{"ligand": "H", "count": 2, "distances_Å": {"Ge–H": 1.532}, "bond_order": 0.93, "relaxed_force_constant_N_per_m": 265, "ligand's_intrinsic_charge_e": -0.12}, {"ligand": "H", "count": 1, "distances_Å": {"Ge–H": 1.521}, "bond_order": 0.96, "relaxed_force_constant_N_per_m": 279, "ligand's_intrinsic_charge_e": -0.09}, {"ligand": "OH", "count": 1, "distances_Å": {"Ge–O": 1.78}, "bond_order": 0.81, "relaxed_force_constant_N_per_m": 380, "ligand's_intrinsic_charge_e": -0.44}], "angles_degrees": {"H–Ge–H": [110, 112], "H–Ge–O": [104, 110]}, "centre's_charge_e": {"intrinsic": 0.76, "Bader": 1.68}, "dipole_moment_D": 1.49, "highest_filled_level_eV": -8.44, "orbital_gap_eV": 7.97, "zero_point_energy_kJ_per_mol": 96.1, "entropy_at_298_K_J_per_mol_K": 272, "strongest_harmonic_infrared_bands_[cm⁻¹,km/mol]": [[159, 90], [695, 122], [872, 110], [2136, 241], [2191, 94]], "atoms_Å": "Ge 0.000 0.000 0.000; H 0.223 -1.079 -1.064; H 0.047 1.397 -0.600; H -1.320 -0.255 0.734; O 1.348 -0.016 1.163; H 1.429 -0.851 1.625"}}, {"species": "Me2C=CH2", "name": "isobutene", "formula": "C4H8", "smiles": "C=C(C)C", "spin": "singlet"}], "run_times": ["search over shapes, conformers and spins, with the learned potential OrbMol-v2, 3 runs (6 to 18 atoms): 17 to 79 s each on 4 vCPUs (AMD EPYC, Intel Xeon).", "PBE0-D3(BJ) relaxations and vibrations, in the DFT code (18 atoms): 197 s on 8 vCPUs (AMD EPYC).", "single points in four functionals, with PBE0's charges and bond orders, in the DFT code, 2 runs (18 atoms): 97 to 115 s each on 8 vCPUs (AMD EPYC).", "PBE0-D3(BJ) relaxations and vibrations, in the DFT code, 2 runs (6 to 12 atoms): 16 to 52 s each on 4 vCPUs (AMD EPYC).", "single points in four functionals, with PBE0's charges and bond orders, in the DFT code, 2 runs (6 to 12 atoms): 36 to 53 s each on 4 vCPUs (AMD EPYC).", "CCSD(T) in a triple-zeta basis, and MP2 in a quadruple-zeta one, in the DFT code, 2 runs (18 atoms): 185 to 254 s each on 16 vCPUs (AMD EPYC).", "CCSD(T) in a triple-zeta basis, and MP2 in a quadruple-zeta one, in the DFT code, 2 runs (6 to 12 atoms): 6 to 16 s each on 8 vCPUs (AMD EPYC).", "search for the saddle point, with the learned potential OrbMol-v2 (18 atoms): 241 s on 4 vCPUs (AMD EPYC).", "PBE0-D3(BJ) saddle search and vibrations, in the DFT code (18 atoms): 130 s on 8 vCPUs (AMD EPYC)."]}